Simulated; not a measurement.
{"formula": "BaAl4O7", "space_group": "Pmn2_1", "property": "point defect", "of": {"defect": "Co on Al's site", "site": ["Al", "4b", 0.2495, 0.1781, 0.4708]}, "method": {"name": "r²SCAN supercell at one k-point, searched from several starting structures in PBEsol, relaxed in VASP, given its energies by single points in our DFT code, corrected for its size, and set against HSE06's band edges", "program": "VASP 6.6.1 for the supercells' structures, with our DFT code for their energies, our DFT code for the band edges and the permittivity, and pydefect 0.10.1 for the correction", "known_error": "Twenty-nine levels of Ti to Cu, nearly all in tetrahedral semiconductors, were 0.2 eV from measured ones on average, but both in gaps of over 3.5 eV were 0.8 too high; formation energies were 0.5 eV off for Schottky and Frenkel pairs, nearly all in halides, and a like calculation of neutral oxygen vacancies was 0.8 eV off. All those tests but the oxygen vacancies' had VASP's energies for the supercells, and not our DFT code's. The cells weren't relaxed again in our DFT code, which would usually change the energies only slightly. A capture's relaxation and emission peak are more sensitive to that."}, "notes": ["Where Co has a partly filled d or f shell, its levels are less sure, since r²SCAN misplaces such a shell.", "An electron that might trap itself beside it wasn't sought. Only the nearest neighbours are listed, so longer bonds may be left out. HSE06 often makes so wide a gap too narrow, by a few tenths of an eV or, in the widest, by over 2 eV, so levels may lie further from one edge or both than is given, and one just inside the true gap may be missed. The edges' error also passes into the formation energies of charged states, and of those with a shallow or localised carrier.", "The remaining notes are on the crystal's structure and ground state.", "The gap in r²SCAN is typically 20 to 30% too narrow, by our tests."], "caution": "Some of these results are doubtful; see the notes after them.", "values": {"host_band_gap_eV": 6.06, "stable_charges": [1, 0, -1, -2], "transition_levels": [{"charges": "+1/0", "above_valence_band_eV": 1.48, "below_conduction_band_eV": 4.57}, {"charges": "0/-1", "above_valence_band_eV": 3.42, "below_conduction_band_eV": 2.64}, {"charges": "-1/-2", "above_valence_band_eV": 5.72, "below_conduction_band_eV": 0.34}], "formation_energy_with_fermi_level_at_valence_band_top_eV": {"+2": -0.74, "+1": -0.77, "0": 0.71, "-1": 4.13, "-2": 9.85, "-3": 16.5}, "formation_energy_with_fermi_level_in_mid_gap_eV": 0.71, "growth_for_these_energies": {"favours_the_defect": "most", "chemical_potentials_from_elements_at_0_K_eV": {"Co": -1.72, "Al": -6.66}, "in_equilibrium_with": ["the phases into which the crystal would decompose, in its place", "O₂ gas at 1000 K and 1 bar", "solid Ba₂Al₆O₁₁ (structure by analogy)", "solid Ba₇Al₆₄O₁₀₃ from the Materials Project", "solid Co₃O₄ from the Materials Project"]}, "unpaired_electrons": {"+1": 5, "0": 4, "-1": 3, "-2": 2}, "capture_of_a_carrier": {"charge_before": -1, "captures": "hole", "zero_phonon_line_eV": 3.42, "relaxation_energy_eV": null, "mean_phonon_energy_meV": null, "huang_rhys_factor": null, "classical_barrier_to_nonradiative_capture_eV": null, "emission_peak_if_radiative_eV": null, "emission_width_at_300_K_eV": null}}, "structure": {"cell": {"a": 12.823, "b": 5.151, "c": 4.902}, "sites": [["Ba", "2a", 0, 0.1774, 0], ["Al", "4b", 0.1188, 0.6794, 0.4802], ["Al", "4b", 0.2495, 0.1781, 0.4708], ["O", "2a", 0, 0.7966, 0.3668], ["O", "4b", 0.1324, 0.735, 0.8288], ["O", "4b", 0.1365, 0.3515, 0.4076], ["O", "4b", 0.2232, 0.8641, 0.3259]], "relaxed_in": "r²SCAN", "starting_structure": "a calculated one from the Alexandria database"}, "ground_state": {"method": "r²SCAN", "program": "our DFT code", "energy_above_hull_meV_per_atom": 38, "magnetic_order": "none"}, "notes_on_the_results": {"notes": ["Charges from +2 to −4 were calculated, in a supercell of 96 atoms whose images lie 10.3 Å apart. There, at one mean-value k-point, away from Γ, VASP relaxed 42 defect structures with PBEsol, and then, with r²SCAN, the best at each charge that the defect held. A relaxation stops, often at its first step in the second functional, once it is predicted to gain under 4 meV more in the first or 8 meV in the second, and that gain is counted. One that runs out of steps may have up to 50 meV left. The size correction (after Kumagai and Oba) uses a static permittivity of 9.0 to 12.8 by axis. Of two sites it is on the one that is lowest at a charge of 0, by 0.29 eV in PBEsol. Its other charges were started only there, and on another site its levels may differ.", "Aligned by the mean electrostatic potential, HSE06's valence-band top lies 0.82 eV below r²SCAN's, and its conduction-band bottom 0.17 eV above r²SCAN's, whose gap is 5.07 eV with the supercell's settings. Unless it is said below, a deep level stays put while those edges move, so its depth changes by that edge's shift.", "The formation energies and levels are from single points in our DFT code with r²SCAN, at the same k-point, on the structures that VASP relaxed: the perfect cell's and the defect's at charges of +2, +1, 0, −1, −2, −3 and −4. The elements' energies are our DFT code's too, as the chemical potentials are. The structures, the spins, the orbitals that decide which states count and the relaxation that follows a capture are VASP's. So are r²SCAN's own gap and band edges above, and the energy by which the perfect crystal traps a carrier, which therefore compares only roughly with the energies here.", "At a charge of 0, with four unpaired electrons and 79% of the atoms' spin on one Co, it has 4 O at 1.78 to 1.95 Å, where Al had 4 O at 1.73 to 1.80 Å. At a charge of −1, with three unpaired electrons and 91% of the atoms' spin on one Co, it has 4 O at 1.90 to 2.02 Å, where Al had 4 O at 1.73 to 1.80 Å. At a charge of +1, with five unpaired electrons and 67% of the atoms' spin on one Co, it has 4 O at 1.74 to 1.84 Å, where Al had 4 O at 1.73 to 1.80 Å. At a charge of −2, with two unpaired electrons and 96% of the atoms' spin on one Co, it has 2 O at 1.88 to 1.91 Å, where Al had 4 O at 1.73 to 1.80 Å (of which 2 O are now 2.32 to 2.37 Å away), and lies 0.6 Å off the site.", "These energies put the crystal 38 meV per atom above its competing phases of other formulas, so it is taken as level with them, which narrows the chemical potentials' range or fixes them.", "At a charge of −1 the defect can capture a hole from the valence-band top, which frees 3.42 eV. The energy that the atoms then give to phonons is too sensitive to the small forces that were left on the initial structure, so it isn't given, and nor is what follows from it. Any error in HSE06's gap passes into these energies. Transitions within Co's own d or f shells weren't calculated. The hole is taken from its band's edge, though by this method it first traps itself in this crystal, by 1.15 eV, which would lower the zero-phonon line by as much.", "With the Fermi level at the valence-band top, the formation energy is 23.56 eV at a charge of −4. By these runs that charge is never stable, and in a larger cell the defect may not keep it.", "O₂ is taken as no richer than at 1000 K and 1 bar, and all else is at 0 K. With the Fermi level less than 0.77 eV above the valence-band top, or less than 1.93 eV below the conduction-band bottom, its energy is below zero, so it would form until it had pushed the Fermi level back.", "The remaining notes are on the crystal's structure and ground state.", "Another structure of this formula, one built by analogy with a form of SrAl₄O₇, in space group C2/c, lies 21 meV per atom below the crystal."]}, "run_times": {"this_property": ["Our DFT code, r²SCAN single point (24 atoms, 32 k-points): 23 s on 4 vCPUs (AMD EPYC).", "Our DFT code, HSE06 single point (24 atoms, 18 k-points): 61 s on 16 vCPUs (AMD EPYC).", "Our DFT code, r²SCAN single point with band energies (24 atoms, 64 k-points, bands at 4 k-points): 34 s on 4 vCPUs (AMD EPYC).", "Our DFT code, r²SCAN DFPT Γ-point phonons, permittivity and Born charges with their ground state (24 atoms, 32 k-points, further k-points of its own for the field's response): 64 s on 16 vCPUs (AMD EPYC).", "pydefect, finite-size charge corrections, 45 runs: 2 to 4 s each on 4 vCPUs, summing to 1.9 min.", "Our DFT code, r²SCAN single point, 8 runs (96 atoms, 1 k-point): from 37 s to 2.4 min (spin-polarised, charged cell) on 4 vCPUs (Intel Xeon), summing to 11 min.", "Its runs, timed or not, include those on the perfect crystal, and any on an element, but not those behind its hull of competing phases."]}}